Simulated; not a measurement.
{"subject": "Diffusion of Te along the (11-21)[1-100] symmetric tilt boundary of Ru (hcp)", "series": ["Solutes and the host's own atoms diffusing along the (11-21)[1-100] symmetric tilt boundary of Ru (hcp), in which the moving element changes", "Diffusion of Te along grain boundaries of Ru (hcp), in which the boundary changes", "Diffusion of Te along the (11-21)[1-100] symmetric tilt boundary of metals, in which the host changes"], "method": "Plane-wave PAW r²SCAN, at a cutoff of 450 eV, with no spin–orbit coupling, zero-point energy, tunnelling or entropy. The periodic cell has 160 sites and one defect, 9.4 Å from its images. Its size is fixed, as are the atoms at its second boundary, 12.9 Å away. The perfect crystal's cell has 96 sites, and meshes that are about as dense. A learned potential proposed the defect's forms and the hops between them, some of several atoms at once, within about 4.5 Å of the boundary. An optimiser of ours then relaxed on r²SCAN's forces the forms that might be lowest, and the forms and saddles of the lowest routes, aiming at 0.03 eV/Å, on 5 k-points and with a Gaussian smearing of 0.25 eV. Those runs had no spin. It passed by those of the host's hops that the potential, corrected by the case's DFT results, put about 0.3 eV or more under their route's top. Hops in which atoms pass from site to site in a ring round the cell were left out. Each relaxed hop was traced from end to end, in steps that move no atom by more than about 1 Å, so a short one may have no points but its ends and its top. No frequencies were calculated. Each energy is a single point on 29 k-points, with a search for lower electronic states, extrapolated from a smearing of 0.15 eV. There the program solves a few k-points and interpolates to the rest, and the search's trials take a coarser mesh. The other methods are such single points on r²SCAN's deciding structures, on 29 k-points, scaled to their own volume of Ru: PBEsol (360 eV, lengths × 0.9954) and RPBE (360 eV, lengths × 1.0116). Lengths, charges and moments are r²SCAN's. A route is a chain of hops that carries Te on without end, at least partly along the named direction, and its migration barrier is its highest point over that defect's lowest form. A guest and its vacancy or extra atom travel together, within about half the cell's width, so routes on which they part are left out. Each activation energy counts from the lowest state in its own cell, so where the boundary binds the mover it can have a higher one than the crystal and still carry more. An activation energy adds the cost of forming that defect from the lowest state of Te in the same cell, with the host's atoms taken from or given to the perfect crystal.", "known_errors": "In random cases without a gap, a second search, twice as hard and on another potential, changed the easiest direction's value by 0.03 eV on average (2% of the mean value), and by over 0.1 eV in 4 of 32, and the other direction's by 0.02 eV on average (1% of the mean value), and by over 0.1 eV in 3 of 32. In tests, mostly of metals' grain boundaries, a new search in a cell of about twice the area changed the easiest direction's value by 0.15 eV on average (8% of the mean value), and by over 0.1 eV in 7 of 12, and the other direction's by 0.13 eV on average (6% of the mean value), and by over 0.1 eV in 3 of 11. One ordered boundary or interface at 0 K isn't a real one, which is more disordered and has many routes.", "lab_check": "This sort missed its lab check, of activation energies in metals. Differences between guests in one metal were off by 0.41 eV, or 148% of their measured size. Differences between metals' self-diffusion were off by 0.50 eV, or 54% of their measured size. Most guests' measurements are of the triple product, which includes segregation, and were compared with the route's top over the guest in the perfect crystal. The median of three of our higher-energy boundaries stood for a polycrystal. Each was taken in its easiest direction, though a real polycrystal needs the harder ones too.", "clean_boundary": {"method": "r²SCAN", "crystal": "hcp", "disorientation_deg": 35.21, "energy_J_m2": 0.995, "excess_volume_A": 0.05, "work_of_separation_J_m2": 6.13, "roomiest_hole_radius_A": 1.89, "roomiest_hole_radius_in_the_bulk_A": 1.89, "repeat_in_coincidence_cells": 1, "found_by": "A search of 2,897 trials on interatomic potentials, ranked by the learned PET-MAD, varied the grains' slide, the boundary's number of atoms and its repeat, at the crystal's composition. r²SCAN relaxed the lowest candidates, and this is the lowest of those that ended soundly, or the simplest that ties with it."}, "in_the_perfect_crystal": [{"defect": "Te on a site", "searched": {"PET-MAD": {"starts": 5, "forms": 1}, "r²SCAN": {"forms": 1}}, "forms": [{"form": "A", "Te": {"neighbours_A": {"Ru": [2.71, 2.71, 2.71, 2.71, 2.71, 2.71, 2.77, 2.77, 2.77, 2.77, 2.77, 2.77]}, "next_atom_beyond_those_A": 3.79, "Voronoi_volume_A3": 14.5, "from_the_nearest_Ru_site_A": 0.0, "Bader_charge_e": 0.18}, "over_the_lowest_form_eV": {"r²SCAN": 0.0}}], "lowest_form_over_the_lowest_state_of_Te_here_eV": {"r²SCAN": 0.0, "PBEsol": 0.0, "RPBE": 0.0}}, {"defect": "Te in place of Ru, with one Ru vacancy", "searched": {"PET-MAD": {"starts": 40, "forms": 13, "paths": 34}, "r²SCAN": {"forms": 1, "paths": 2, "further_tops_looked_at": 3}}, "forms": [{"form": "A", "Te": {"neighbours_A": {"Ru": [2.64, 2.64, 2.67, 2.68, 2.77, 2.77, 2.78, 2.82, 2.82, 2.85, 2.85]}, "next_atom_beyond_those_A": 3.68, "Voronoi_volume_A3": 16.1, "from_the_nearest_Ru_site_A": 0.18, "Bader_charge_e": 0.15}, "emptiest_Ru_site_before_it_was_emptied": {"neighbours_A": {"Ru": [2.64, 2.64, 2.64, 2.64, 2.64, 2.64, 2.7, 2.7, 2.7, 2.7, 2.7, 2.7]}, "next_atom_beyond_those_A": 3.78, "Voronoi_volume_A3": 13.5}, "nearest_atom_to_that_site_now_A": 2.46, "Te_to_that_A": 2.46, "over_the_lowest_form_eV": {"r²SCAN": 0.0}}], "lowest_form_over_the_lowest_state_of_Te_here_eV": {"r²SCAN": 2.01, "PBEsol": 2.23, "RPBE": 1.89}, "main_hops": [{"hop": 1, "between_forms": ["A", "A"], "atoms_that_move_A": [["Te", 2.29]], "Te_at_the_top": {"neighbours_A": {"Ru": [2.48, 2.48, 2.48, 2.48]}, "next_atom_beyond_those_A": 3.02, "Voronoi_volume_A3": 17.9, "Bader_charge_e": 0.28}, "top_over_its_two_ends_eV": {"r²SCAN": [0.81, 0.81]}, "top_over_the_lowest_form_eV": {"r²SCAN": 0.81}}, {"hop": 2, "between_forms": ["A", "A"], "atoms_that_move_A": [["Ru", 2.79]], "Ru_at_the_top": {"neighbours_A": {"Ru": [2.39, 2.45, 2.62, 2.78, 2.78, 2.87, 2.87], "Te": [2.49]}, "next_atom_beyond_those_A": 3.47, "Voronoi_volume_A3": 17.1, "Bader_charge_e": 0.01}, "top_over_its_two_ends_eV": {"r²SCAN": [2.52, 2.52]}, "top_over_the_lowest_form_eV": {"r²SCAN": 2.52}}], "lowest_route_in_any_direction": {"hops_in_a_repeat": 5, "repeat_A": 2.7, "highest_hop": 2, "migration_barrier_eV": {"r²SCAN": 2.52, "PBEsol": 2.6, "RPBE": 2.32}}}, {"defect": "Te as an interstitial, or on a site beside an interstitial Ru atom", "not_calculated": "The learned potential put this defect's forms, and any routes that it found, over 1 eV above another's."}], "at_the_boundary": [{"defect": "Te on a site", "searched": {"PET-MAD": {"starts": 23, "forms": 7}, "r²SCAN": {"forms": 4}}, "forms": [{"form": "A", "Te": {"height_A": 0.71, "neighbours_A": {"Ru": [2.57, 2.6, 2.61, 2.68, 2.72, 2.73, 2.73, 2.74, 2.82, 2.85, 3.05, 3.18]}, "next_atom_beyond_those_A": 3.38, "Voronoi_volume_A3": 14.7, "from_the_nearest_Ru_site_A": 0.07, "Bader_charge_e": 0.19}, "over_the_lowest_form_eV": {"r²SCAN": 0.0}}, {"form": "B", "Te": {"height_A": 1.36, "neighbours_A": {"Ru": [2.59, 2.59, 2.6, 2.69, 2.72, 2.73, 2.73, 2.74, 2.79, 2.87, 3.05, 3.22]}, "next_atom_beyond_those_A": 3.37, "Voronoi_volume_A3": 14.7, "from_the_nearest_Ru_site_A": 0.04, "Bader_charge_e": 0.19}, "over_the_lowest_form_eV": {"r²SCAN": 0.01}}, {"form": "C", "Te": {"height_A": 0.0, "neighbours_A": {"Ru": [2.59, 2.59, 2.65, 2.66, 2.68, 2.68, 2.78, 2.78, 2.83, 2.84, 2.99, 2.99]}, "next_atom_beyond_those_A": 3.63, "Voronoi_volume_A3": 14.5, "from_the_nearest_Ru_site_A": 0.01, "Bader_charge_e": 0.17}, "over_the_lowest_form_eV": {"r²SCAN": 0.09}}], "lowest_form_over_the_lowest_state_of_Te_here_eV": {"r²SCAN": 0.0, "PBEsol": 0.0, "RPBE": 0.0}}, {"defect": "Te in place of Ru, with one Ru vacancy", "searched": {"PET-MAD": {"starts": 267, "forms": 237, "paths": 763}, "r²SCAN": {"forms": 18, "paths": 14, "further_tops_looked_at": 29}}, "forms": [{"form": "A", "Te": {"height_A": 0.66, "neighbours_A": {"Ru": [2.56, 2.63, 2.64, 2.7, 2.72, 2.78, 2.79, 2.85, 2.92, 3.17, 3.21]}, "next_atom_beyond_those_A": 3.54, "Voronoi_volume_A3": 17.0, "from_the_nearest_Ru_site_A": 0.5, "Bader_charge_e": 0.16}, "emptiest_Ru_site_before_it_was_emptied": {"height_A": 1.34, "neighbours_A": {"Ru": [2.57, 2.58, 2.58, 2.63, 2.67, 2.67, 2.68, 2.69, 2.69, 2.7, 2.85, 3.11]}, "next_atom_beyond_those_A": 3.41, "Voronoi_volume_A3": 13.7}, "nearest_atom_to_that_site_now_A": 2.11, "Te_to_that_A": 2.11, "over_the_lowest_form_eV": {"r²SCAN": 0.0}}, {"form": "B", "Te": {"height_A": 0.62, "neighbours_A": {"Ru": [2.56, 2.58, 2.6, 2.61, 2.67, 2.76, 2.8, 2.8, 2.8, 3.01, 3.06]}, "next_atom_beyond_those_A": 3.41, "Voronoi_volume_A3": 15.2, "from_the_nearest_Ru_site_A": 0.19, "Bader_charge_e": 0.17}, "emptiest_Ru_site_before_it_was_emptied": {"height_A": 0.72, "neighbours_A": {"Ru": [2.52, 2.57, 2.61, 2.64, 2.65, 2.65, 2.66, 2.67, 2.7, 2.72, 2.99, 3.11]}, "next_atom_beyond_those_A": 3.41, "Voronoi_volume_A3": 13.7}, "nearest_atom_to_that_site_now_A": 2.35, "Te_to_that_A": 2.8, "over_the_lowest_form_eV": {"r²SCAN": 0.36}}, {"form": "C", "Te": {"height_A": 0.09, "neighbours_A": {"Ru": [2.58, 2.58, 2.61, 2.62, 2.69, 2.7, 2.72, 2.8, 2.84, 2.91, 3.14]}, "next_atom_beyond_those_A": 3.59, "Voronoi_volume_A3": 15.2, "from_the_nearest_Ru_site_A": 0.13, "Bader_charge_e": 0.15}, "emptiest_Ru_site_before_it_was_emptied": {"height_A": 1.34, "neighbours_A": {"Ru": [2.57, 2.58, 2.58, 2.63, 2.67, 2.67, 2.68, 2.69, 2.69, 2.7, 2.85, 3.11]}, "next_atom_beyond_those_A": 3.41, "Voronoi_volume_A3": 13.7}, "nearest_atom_to_that_site_now_A": 2.42, "Te_to_that_A": 2.73, "over_the_lowest_form_eV": {"r²SCAN": 0.4}}, {"form": "D", "Te": {"height_A": 0.62, "neighbours_A": {"Ru": [2.55, 2.56, 2.66, 2.7, 2.71, 2.74, 2.87, 2.88, 2.89, 2.93, 3.03]}, "next_atom_beyond_those_A": 3.52, "Voronoi_volume_A3": 16.2, "from_the_nearest_Ru_site_A": 0.22, "Bader_charge_e": 0.16}, "emptiest_Ru_site_before_it_was_emptied": {"height_A": 0.0, "neighbours_A": {"Ru": [2.58, 2.58, 2.61, 2.61, 2.65, 2.65, 2.71, 2.71, 2.78, 2.78, 2.85, 2.85]}, "next_atom_beyond_those_A": 3.63, "Voronoi_volume_A3": 13.7}, "nearest_atom_to_that_site_now_A": 2.44, "Te_to_that_A": 2.46, "over_the_lowest_form_eV": {"r²SCAN": 0.42}}, {"form": "E", "Te": {"height_A": 1.31, "neighbours_A": {"Ru": [2.58, 2.58, 2.58, 2.66, 2.67, 2.74, 2.76, 2.76, 2.89, 2.95, 3.22, 3.25]}, "next_atom_beyond_those_A": 3.71, "Voronoi_volume_A3": 15.3, "from_the_nearest_Ru_site_A": 0.13, "Bader_charge_e": 0.17}, "emptiest_Ru_site_before_it_was_emptied": {"height_A": 0.0, "neighbours_A": {"Ru": [2.58, 2.58, 2.61, 2.61, 2.65, 2.65, 2.71, 2.71, 2.78, 2.78, 2.85, 2.85]}, "next_atom_beyond_those_A": 3.63, "Voronoi_volume_A3": 13.7}, "nearest_atom_to_that_site_now_A": 2.41, "Te_to_that_A": 2.73, "over_the_lowest_form_eV": {"r²SCAN": 0.5}}, {"form": "F", "Te": {"height_A": 1.96, "neighbours_A": {"Ru": [2.63, 2.63, 2.66, 2.67, 2.68, 2.73, 2.75, 2.76, 2.83, 2.89, 2.94]}, "next_atom_beyond_those_A": 3.59, "Voronoi_volume_A3": 15.4, "from_the_nearest_Ru_site_A": 0.09, "Bader_charge_e": 0.12}, "emptiest_Ru_site_before_it_was_emptied": {"height_A": 0.72, "neighbours_A": {"Ru": [2.52, 2.57, 2.61, 2.64, 2.65, 2.65, 2.66, 2.67, 2.7, 2.72, 2.99, 3.11]}, "next_atom_beyond_those_A": 3.41, "Voronoi_volume_A3": 13.7}, "nearest_atom_to_that_site_now_A": 2.44, "Te_to_that_A": 2.63, "over_the_lowest_form_eV": {"r²SCAN": 0.63}}, {"form": "G", "Te": {"height_A": 0.67, "neighbours_A": {"Ru": [2.58, 2.58, 2.61, 2.67, 2.69, 2.71, 2.77, 2.77, 2.78, 2.89, 2.96]}, "next_atom_beyond_those_A": 3.42, "Voronoi_volume_A3": 14.8, "from_the_nearest_Ru_site_A": 0.09, "Bader_charge_e": 0.15}, "emptiest_Ru_site_before_it_was_emptied": {"height_A": 1.34, "neighbours_A": {"Ru": [2.57, 2.58, 2.58, 2.63, 2.67, 2.67, 2.68, 2.69, 2.69, 2.7, 2.85, 3.11]}, "next_atom_beyond_those_A": 3.41, "Voronoi_volume_A3": 13.7}, "nearest_atom_to_that_site_now_A": 2.49, "Te_to_that_A": 3.05, "over_the_lowest_form_eV": {"r²SCAN": 0.84}}, {"form": "H", "Te": {"height_A": 1.95, "neighbours_A": {"Ru": [2.63, 2.65, 2.66, 2.67, 2.7, 2.7, 2.76, 2.76, 2.82, 2.88, 3.0, 3.05]}, "next_atom_beyond_those_A": 3.54, "Voronoi_volume_A3": 14.9, "from_the_nearest_Ru_site_A": 0.08, "Bader_charge_e": 0.16}, "emptiest_Ru_site_before_it_was_emptied": {"height_A": 0.0, "neighbours_A": {"Ru": [2.58, 2.58, 2.61, 2.61, 2.65, 2.65, 2.71, 2.71, 2.78, 2.78, 2.85, 2.85]}, "next_atom_beyond_those_A": 3.63, "Voronoi_volume_A3": 13.7}, "nearest_atom_to_that_site_now_A": 2.31, "Te_to_that_A": 4.46, "over_the_lowest_form_eV": {"r²SCAN": 1.15}}], "lowest_form_over_the_lowest_state_of_Te_here_eV": {"r²SCAN": 1.06, "PBEsol": 1.27, "RPBE": 1.02}, "main_hops": [{"hop": 1, "between_forms": ["B", "B"], "atoms_that_move_A": [["Te", 2.6]], "Te_at_the_top": {"height_A": 0.0, "neighbours_A": {"Ru": [2.45, 2.45, 2.48, 2.48, 2.5]}, "next_atom_beyond_those_A": 3.19, "Voronoi_volume_A3": 17.3, "Bader_charge_e": 0.23}, "top_over_its_two_ends_eV": {"r²SCAN": [1.56, 1.56]}, "top_over_the_lowest_form_eV": {"r²SCAN": 1.92}}, {"hop": 2, "between_forms": ["D", "G"], "atoms_that_move_A": [["Ru", 2.55]], "Ru_at_the_top": {"height_A": 0.72, "neighbours_A": {"Ru": [2.45, 2.5, 2.62, 2.81, 2.94, 3.0, 3.02], "Te": [2.76]}, "next_atom_beyond_those_A": 3.11, "Voronoi_volume_A3": 17.6, "Bader_charge_e": 0.06}, "top_over_its_two_ends_eV": {"r²SCAN": [1.59, 1.18]}, "top_over_the_lowest_form_eV": {"r²SCAN": 2.01}}, {"hop": 3, "between_forms": ["one that isn't listed", "one that isn't listed"], "atoms_that_move_A": [["Ru", 2.48]], "Ru_at_the_top": {"height_A": 1.47, "neighbours_A": {"Ru": [2.43, 2.48, 2.59, 2.65, 2.77, 2.83, 2.96, 3.01], "Te": [2.84]}, "next_atom_beyond_those_A": 3.23, "Voronoi_volume_A3": 16.8, "Bader_charge_e": 0.05, "moment_muB": 0.43}, "top_over_the_lowest_form_eV": {"r²SCAN": 2.03}}, {"hop": 4, "between_forms": ["E", "C"], "atoms_that_move_A": [["Te", 2.61]], "Te_at_the_top": {"height_A": 0.64, "neighbours_A": {"Ru": [2.41, 2.44, 2.5, 2.51, 2.56]}, "next_atom_beyond_those_A": 3.11, "Voronoi_volume_A3": 17.5, "Bader_charge_e": 0.23}, "top_over_its_two_ends_eV": {"r²SCAN": [1.54, 1.65]}, "top_over_the_lowest_form_eV": {"r²SCAN": 2.05}}, {"hop": 5, "between_forms": ["F", "H"], "atoms_that_move_A": [["Ru", 2.37]], "Ru_at_the_top": {"height_A": 0.24, "neighbours_A": {"Ru": [2.42, 2.47, 2.54, 2.56, 2.77, 2.99, 3.03, 3.05]}, "next_atom_beyond_those_A": 3.2, "Voronoi_volume_A3": 17.1, "Bader_charge_e": 0.06}, "top_over_its_two_ends_eV": {"r²SCAN": [1.43, 0.91]}, "top_over_the_lowest_form_eV": {"r²SCAN": 2.06}}], "lowest_route_along_[1-100]": {"hops_in_a_repeat": 8, "repeat_A": {"[1-100]": 4.68, "[11-2-6]": 0.0}, "highest_hop": 2, "migration_barrier_eV": {"r²SCAN": 2.01, "PBEsol": 2.02, "RPBE": 1.86}}, "lowest_route_along_[11-2-6]": {"hops_in_a_repeat": 14, "repeat_A": {"[1-100]": 2.34, "[11-2-6]": 4.47}, "highest_hop": 5, "migration_barrier_eV": {"r²SCAN": 2.06, "PBEsol": 2.1, "RPBE": 1.9}}}, {"defect": "Te as an interstitial, or on a site beside an interstitial Ru atom", "not_calculated": "The learned potential put this defect's forms, and any routes that it found, over 1 eV above another's."}], "result": {"in the perfect crystal": {"carried_in_r²SCAN_by": "Te in place of Ru, with one Ru vacancy", "activation_energy_eV": {"r²SCAN": 4.53, "PBEsol": 4.83, "RPBE": 4.21}}, "along [1-100]": {"carried_in_r²SCAN_by": "Te in place of Ru, with one Ru vacancy", "activation_energy_eV": {"r²SCAN": 3.08, "PBEsol": 3.29, "RPBE": 2.88}}, "along [11-2-6]": {"carried_in_r²SCAN_by": "Te in place of Ru, with one Ru vacancy", "activation_energy_eV": {"r²SCAN": 3.13, "PBEsol": 3.37, "RPBE": 2.93}}, "segregation_energy_eV_negative_if_bound": {"r²SCAN": -0.68, "PBEsol": -0.7, "RPBE": -0.65}, "easiest_top_over_the_lowest_state_in_the_perfect_crystal_eV": {"r²SCAN": 2.39, "PBEsol": 2.59, "RPBE": 2.22}, "easiest_direction_less_the_perfect_crystal_eV": {"r²SCAN": -1.45, "PBEsol": -1.54, "RPBE": -1.34}, "agreement": "The methods agree on the sign. In r²SCAN, PBEsol and RPBE the activation energy is lower along the boundary. They span 0.20 eV, or 13% of the largest.", "with_the_segregation_energy_counted": {"about": "That difference plus the segregation energy is the change in the activation energy of the flux of Te, while it's dilute and in equilibrium with the perfect crystal. A strongly bound one soon fills its sites, and then gains less.", "easiest_direction_less_the_perfect_crystal_eV": {"r²SCAN": -2.13, "PBEsol": -2.23, "RPBE": -1.99}, "agreement": "The methods agree on the sign. In r²SCAN, PBEsol and RPBE that flux has a lower activation energy along the boundary. They span 0.24 eV, or 11% of the largest."}, "log10_rates": {"about": "The common logarithm of (kT/h) exp(−E/kT), per second, with that activation energy as E. The prefactor is assumed, and entropies and correlation are left out, so it may be off by a few powers of ten.", "at_100_C": {"easiest direction": {"r²SCAN": -28.7, "PBEsol": -31.5, "RPBE": -26.0, "spread": 5.5}, "perfect crystal": {"r²SCAN": -48.3, "PBEsol": -52.3, "RPBE": -44.0, "spread": 8.3}}, "at_400_C": {"easiest direction": {"r²SCAN": -9.9, "PBEsol": -11.5, "RPBE": -8.4, "spread": 3.1}, "perfect crystal": {"r²SCAN": -20.8, "PBEsol": -23.0, "RPBE": -18.4, "spread": 4.6}}}}, "structures": {"of": "Te in place of Ru, with one Ru vacancy, at the boundary, relaxed in r²SCAN", "cell_A": [[9.3673, 0.0, 0.0], [-4.6836, 8.9433, 0.0], [0.0, 0.0, 25.8807]], "boundary_at_z_A": 12.94, "symbols": "Ru Ru Ru Ru Ru Ru Ru Ru Ru Ru Ru Ru Ru Ru Ru Ru Ru Ru Ru Ru Ru Ru Ru Ru Ru Ru Ru Ru Ru Ru Ru Ru Ru Ru Ru Ru Ru Ru Ru Ru Ru Ru Ru Ru Ru Ru Ru Ru Ru Ru Ru Ru Ru Ru Ru Ru Ru Ru Ru Ru Ru Ru Ru Ru Ru Ru Ru Ru Ru Ru Ru Ru Ru Ru Ru Ru Ru Ru Ru Ru Ru Ru Ru Ru Ru Ru Ru Ru Ru Ru Ru Ru Ru Ru Ru Ru Ru Ru Ru Ru Ru Ru Ru Ru Ru Ru Ru Ru Ru Ru Ru Ru Ru Ru Ru Ru Ru Ru Ru Ru Ru Ru Ru Ru Ru Ru Ru Ru Ru Ru Ru Ru Ru Ru Ru Ru Ru Ru Ru Ru Ru Ru Ru Ru Ru Ru Ru Ru Ru Ru Ru Ru Ru Ru Ru Ru Ru Ru Te", "lowest_form_A": [[2.34, 2.52, 0.0], [1.03, 0.38, 0.72], [0.16, 2.82, 1.34], [3.35, 0.81, 1.94], [1.33, 0.81, 23.94], [-0.16, 2.82, 24.54], [3.65, 0.38, 25.16], [0.0, 6.99, 0.0], [-1.31, 4.85, 0.72], [-2.18, 7.29, 1.34], [1.01, 5.28, 1.94], [-1.01, 5.28, 23.94], [-2.5, 7.29, 24.54], [1.31, 4.85, 25.16], [7.02, 2.52, 0.0], [5.72, 0.38, 0.72], [4.84, 2.82, 1.34], [8.03, 0.81, 1.94], [6.02, 0.81, 23.94], [4.53, 2.82, 24.54], [8.33, 0.38, 25.16], [4.68, 6.99, 0.0], [3.38, 4.85, 0.72], [2.5, 7.29, 1.34], [5.69, 5.28, 1.94], [3.68, 5.28, 23.94], [2.18, 7.29, 24.54], [5.99, 4.85, 25.16], [2.5, 3.23, 2.61], [0.97, 1.2, 3.25], [0.18, 3.65, 3.88], [3.3, 1.62, 4.54], [2.52, 4.06, 5.19], [0.96, 2.04, 5.83], [2.52, -0.01, 6.47], [3.3, 2.42, 7.1], [0.18, 0.4, 7.75], [0.96, 2.84, 8.4], [2.52, 0.8, 9.07], [-1.38, 3.24, 9.66], [0.14, 1.24, 10.32], [1.02, 3.63, 10.99], [2.52, 1.62, 11.62], [-0.04, 1.97, 12.94], [1.42, 4.07, 13.72], [2.18, 1.63, 14.29], [-0.98, 3.66, 14.94], [-0.15, 1.24, 15.55], [1.39, 3.26, 16.2], [2.16, 0.82, 16.84], [-0.95, 2.86, 17.47], [-0.18, 0.41, 18.13], [1.38, 2.44, 18.78], [2.16, 0.0, 19.41], [-0.96, 2.04, 20.05], [2.16, 4.07, 20.69], [1.38, 1.62, 21.34], [-0.19, 3.66, 22.0], [3.71, 1.2, 22.63], [2.19, 3.23, 23.27], [0.15, 7.7, 2.61], [-1.37, 5.67, 3.25], [-2.16, 8.12, 3.88], [0.96, 6.09, 4.54], [0.18, 8.53, 5.19], [-1.38, 6.5, 5.83], [0.17, 4.47, 6.5], [0.97, 6.9, 7.1], [-2.17, 4.88, 7.75], [-1.38, 7.31, 8.41], [0.18, 5.29, 9.04], [-3.74, 7.76, 9.68], [-2.22, 5.73, 10.3], [-1.33, 8.12, 11.0], [-3.68, 8.62, 12.21], [-2.5, 6.54, 13.04], [-1.01, 8.56, 13.65], [-0.13, 6.13, 14.26], [-3.36, 8.14, 14.91], [-2.51, 5.71, 15.54], [-0.97, 7.76, 16.19], [-0.18, 5.31, 16.82], [-3.3, 7.32, 17.48], [-2.52, 4.88, 18.13], [-0.96, 6.91, 18.77], [-0.18, 4.47, 19.41], [-3.31, 6.51, 20.05], [-0.18, 8.54, 20.69], [-0.96, 6.1, 21.34], [-2.53, 8.13, 22.0], [1.37, 5.67, 22.63], [-0.16, 7.7, 23.27], [7.18, 3.23, 2.61], [5.65, 1.2, 3.25], [4.87, 3.65, 3.89], [7.99, 1.62, 4.54], [7.21, 4.06, 5.19], [5.65, 2.03, 5.83], [7.2, -0.0, 6.47], [7.98, 2.44, 7.13], [4.86, 0.39, 7.75], [5.64, 2.83, 8.4], [7.19, 0.8, 9.05], [3.33, 3.26, 9.7], [4.83, 1.2, 10.32], [5.62, 3.61, 10.95], [7.12, 1.6, 11.69], [3.37, 4.09, 12.2], [4.71, 1.94, 12.91], [6.04, 4.06, 13.58], [6.9, 1.66, 14.3], [3.71, 3.66, 14.88], [4.53, 1.24, 15.55], [6.06, 3.27, 16.18], [6.84, 0.82, 16.83], [3.73, 2.86, 17.48], [4.51, 0.41, 18.13], [6.06, 2.44, 18.77], [6.85, 0.0, 19.41], [3.72, 2.04, 20.05], [6.84, 4.07, 20.69], [6.06, 1.62, 21.34], [4.5, 3.65, 21.99], [8.4, 1.2, 22.63], [6.87, 3.23, 23.27], [4.84, 7.7, 2.61], [3.31, 5.67, 3.25], [2.52, 8.12, 3.88], [5.65, 6.09, 4.54], [4.86, 8.54, 5.19], [3.31, 6.5, 5.83], [4.86, 4.47, 6.46], [5.64, 6.91, 7.11], [2.52, 4.87, 7.75], [3.3, 7.32, 8.39], [4.85, 5.3, 9.06], [0.96, 7.72, 9.71], [2.5, 5.71, 10.31], [3.33, 8.12, 10.99], [4.85, 6.11, 11.58], [0.99, 8.5, 12.17], [2.29, 6.42, 12.9], [3.65, 8.55, 13.66], [4.51, 6.11, 14.24], [1.34, 8.14, 14.88], [2.18, 5.72, 15.55], [3.72, 7.74, 16.18], [4.51, 5.29, 16.82], [1.38, 7.33, 17.48], [2.16, 4.88, 18.13], [3.72, 6.91, 18.77], [4.51, 4.47, 19.41], [1.38, 6.51, 20.05], [4.5, 8.54, 20.69], [3.72, 6.1, 21.34], [2.16, 8.13, 21.99], [6.06, 5.67, 22.63], [4.53, 7.7, 23.27], [-1.01, 4.49, 12.28]], "top_of_the_easiest_route_A": [[2.34, 2.52, 0.0], [1.03, 0.38, 0.72], [0.16, 2.82, 1.34], [3.35, 0.81, 1.94], [1.33, 0.81, 23.94], [-0.16, 2.82, 24.54], [3.65, 0.38, 25.16], [0.0, 6.99, 0.0], [-1.31, 4.85, 0.72], [-2.18, 7.29, 1.34], [1.01, 5.28, 1.94], [-1.01, 5.28, 23.94], [-2.5, 7.29, 24.54], [1.31, 4.85, 25.16], [7.02, 2.52, 0.0], [5.72, 0.38, 0.72], [4.84, 2.82, 1.34], [8.03, 0.81, 1.94], [6.02, 0.81, 23.94], [4.53, 2.82, 24.54], [8.33, 0.38, 25.16], [4.68, 6.99, 0.0], [3.38, 4.85, 0.72], [2.5, 7.29, 1.34], [5.69, 5.28, 1.94], [3.68, 5.28, 23.94], [2.18, 7.29, 24.54], [5.99, 4.85, 25.16], [2.5, 3.22, 2.61], [0.98, 1.19, 3.25], [0.2, 3.64, 3.89], [3.32, 1.6, 4.54], [2.54, 4.04, 5.19], [0.99, 2.0, 5.83], [2.55, -0.03, 6.47], [3.34, 2.4, 7.1], [0.21, 0.37, 7.75], [1.0, 2.79, 8.41], [2.56, 0.76, 9.06], [-1.33, 3.18, 9.63], [0.22, 1.15, 10.36], [1.08, 3.58, 10.96], [2.54, 1.54, 11.66], [0.11, 1.92, 12.9], [1.27, 4.29, 13.73], [2.12, 1.83, 14.35], [-1.02, 3.73, 14.91], [-0.16, 1.29, 15.54], [1.32, 3.36, 16.23], [2.13, 0.86, 16.82], [-1.0, 2.89, 17.46], [-0.22, 0.46, 18.13], [1.35, 2.47, 18.78], [2.14, 0.03, 19.42], [-0.99, 2.07, 20.05], [2.13, 4.09, 20.7], [1.36, 1.64, 21.34], [-0.2, 3.67, 22.0], [3.7, 1.21, 22.63], [2.18, 3.24, 23.28], [0.16, 7.69, 2.61], [-1.36, 5.66, 3.25], [-2.14, 8.11, 3.88], [0.98, 6.07, 4.54], [0.2, 8.51, 5.19], [-1.35, 6.47, 5.83], [0.21, 4.44, 6.47], [1.0, 6.87, 7.11], [-2.12, 4.85, 7.77], [-1.33, 7.29, 8.38], [0.23, 5.24, 9.06], [-3.68, 7.68, 9.7], [-2.14, 5.69, 10.28], [-1.3, 8.05, 11.04], [0.28, 6.06, 11.57], [-3.57, 8.43, 12.31], [-1.17, 8.82, 13.56], [-1.26, 6.38, 13.66], [-3.35, 8.18, 14.89], [-2.61, 5.73, 15.66], [-1.02, 7.76, 16.1], [-0.22, 5.35, 16.84], [-3.35, 7.38, 17.51], [-2.56, 4.92, 18.14], [-1.0, 6.96, 18.76], [-0.21, 4.51, 19.39], [-3.34, 6.53, 20.06], [-0.21, 8.56, 20.69], [-0.98, 6.11, 21.34], [-2.54, 8.14, 21.99], [1.36, 5.68, 22.63], [-0.16, 7.71, 23.27], [7.18, 3.22, 2.61], [5.66, 1.19, 3.25], [4.88, 3.64, 3.89], [8.01, 1.6, 4.54], [7.23, 4.04, 5.18], [5.67, 2.0, 5.83], [7.23, -0.03, 6.46], [8.02, 2.4, 7.11], [4.9, 0.36, 7.75], [5.68, 2.79, 8.4], [7.25, 0.75, 9.05], [3.36, 3.2, 9.72], [4.88, 1.17, 10.34], [5.65, 3.6, 10.94], [7.2, 1.49, 11.63], [3.37, 4.04, 12.26], [4.84, 2.01, 12.86], [5.96, 4.28, 13.61], [6.82, 1.7, 14.34], [3.69, 3.73, 14.9], [4.5, 1.29, 15.54], [6.01, 3.31, 16.21], [6.79, 0.84, 16.81], [3.69, 2.89, 17.48], [4.46, 0.44, 18.1], [6.03, 2.46, 18.77], [6.82, 0.03, 19.41], [3.69, 2.06, 20.05], [6.82, 4.08, 20.7], [6.04, 1.64, 21.34], [4.48, 3.67, 21.99], [8.39, 1.22, 22.64], [6.86, 3.24, 23.27], [4.84, 7.69, 2.61], [3.32, 5.66, 3.25], [2.54, 8.11, 3.88], [5.67, 6.07, 4.54], [4.89, 8.51, 5.19], [3.33, 6.48, 5.83], [4.89, 4.44, 6.47], [5.68, 6.88, 7.11], [2.56, 4.83, 7.75], [3.35, 7.27, 8.39], [4.9, 5.25, 9.04], [1.02, 7.69, 9.68], [2.58, 5.65, 10.34], [3.38, 8.07, 10.97], [4.89, 6.05, 11.64], [1.04, 8.49, 12.28], [2.47, 6.44, 12.87], [3.56, 8.64, 13.61], [4.45, 6.21, 14.34], [1.25, 8.12, 14.86], [2.16, 5.78, 15.58], [3.67, 7.82, 16.2], [4.45, 5.34, 16.83], [1.34, 7.35, 17.48], [2.13, 4.92, 18.15], [3.68, 6.95, 18.78], [4.48, 4.5, 19.42], [1.35, 6.54, 20.05], [4.48, 8.57, 20.7], [3.7, 6.12, 21.35], [2.14, 8.14, 21.99], [6.04, 5.69, 22.64], [4.52, 7.71, 23.28], [-1.26, 4.03, 12.2]]}, "run_times": ["search for forms and paths on the learned potential PET-MAD, 16 runs (95 to 160 atoms): 2 to 3,643 s each on 8 vCPUs (AMD EPYC, Intel Xeon).", "search for forms and paths on the learned potential PET-MAD, 2 runs (159 to 161 atoms): 3,454 to 6,538 s each on 16 vCPUs (AMD EPYC, Intel Xeon).", "force constants on the learned potential PET-MAD, from which DFT's optimiser starts, 14 runs (159 to 160 atoms): 63 to 218 s each on 8 vCPUs (AMD EPYC, Intel Xeon).", "r²SCAN relaxations of forms, paths and saddles in the DFT code, 18 runs (159 to 160 atoms): 23 to 185 s each on one H100.", "r²SCAN single point, with a search for lower electronic states, in the DFT code, 17 runs (159 to 160 atoms): 59 to 95 s each on one H100.", "PBEsol stresses of the perfect crystal, for its lattice, in the DFT code (2 atoms): 13 s on 16 vCPUs (AMD EPYC).", "PBEsol single point, with a search for lower electronic states, in the DFT code, 6 runs (159 to 160 atoms): 28 to 32 s each on one H100.", "RPBE stresses of the perfect crystal, for its lattice, in the DFT code (2 atoms): 13 s on 16 vCPUs (AMD EPYC).", "RPBE single point, with a search for lower electronic states, in the DFT code, 7 runs (159 to 160 atoms): 29 to 34 s each on one H100.", "PBEsol single point, with a search for lower electronic states, in the DFT code (160 atoms): 29 s on one H200.", "r²SCAN relaxations of forms, paths and saddles in the DFT code, 5 runs (95 to 96 atoms): 230 to 765 s each on 8 vCPUs (AMD EPYC 9755).", "r²SCAN single point, with a search for lower electronic states, in the DFT code, 5 runs (95 to 96 atoms): 676 to 1,327 s each on 8 vCPUs (AMD EPYC, AMD EPYC 9755).", "PBEsol single point, with a search for lower electronic states, in the DFT code, 4 runs (95 to 96 atoms): 238 to 569 s each on 8 vCPUs (AMD EPYC, AMD EPYC 9755).", "RPBE single point, with a search for lower electronic states, in the DFT code, 4 runs (95 to 96 atoms): 251 to 664 s each on 8 vCPUs (AMD EPYC, AMD EPYC 9755)."]}